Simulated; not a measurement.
{"material": "amorphous SiO₂/largely crystalline HfO₂ with an oxide layer of 50% Ce and 50% In", "family": "dipole layers between amorphous silica and largely crystalline hafnia", "design": {"dopant": "Ce", "codopant": "In", "share": 50}, "added_cations_1e14_per_cm2": {"Ce": 3.63, "In": 3.63}, "method": "Learned potentials made this structure. NEP89 quenched the two films, and PET-MAD relaxed them, and then, with every mass set to 25 u, melted the middle of the stack at 5000 K, held it at 3200 K for 4.5 ps, cooled it to 1400 K in 9 ps and then to 100 K, and relaxed it. r²SCAN at 500 eV (PAW, Γ point, dipole correction) then relaxed it for up to 12 steps, towards 0.12 eV/Å. Atoms tagged 0 stayed where the potentials put them, and those tagged 2 moved as one body. The undoped stacks' and crystalline oxides' values were calculated beforehand in the DFT code, with the same PAW files. A threshold shift is the vacuum step of a blank, which is the same stack with a layer of HfO₂, less this stack's.", "check_against_measurements": "This method missed its check: for six elements, differences between mean shifts were 0.32 V off, where 0.25 was allowed and predicting no change gives 0.44. That supports a large change's direction, and not its size. The other quantities are unchecked. No measured shift was compared for Ce. No measured shift was compared for In.", "limits": "There is no silicon channel, gate metal or fixed charge, and the layer was put at the interface by hand. The potentials have no explicit long-range electrostatics. PET-MAD's energies favour large dipoles more than r²SCAN's do, so it probably exaggerates differences between layers. The slab's free faces can set its gap. The melt's height is fixed by an assumed volume for each oxide, which the added thickness mostly repeats.", "note": "This is one small glass. Its step scatters from glass to glass by 0.6 to 1.2 V, depending on the layer, so only the mean of many is a prediction. A state's shares are as the DFT code divides it among the atoms, and another division would give other shares.", "zero_of_the_shifts": "The blank only adds HfO₂ to HfO₂, which should shift nothing, yet its vacuum step lies 0.26 ± 0.05 V from that of the stack with no layer, for an unknown cause. So the zero of these shifts is unsure by about that much, and those from the blank were mostly more negative than the measured ones.", "threshold_shift_of_all_cells_V": {"mean": -0.339, "standard_error": 0.061, "cells": 121, "mean_from_the_stack_with_no_layer": -0.083}, "r2SCAN": {"vacuum_step_hafnia_less_silica_eV": -0.446, "slab_gap_eV": 0.665, "highest_filled_state_shares": {"O": 0.95, "Si": 0.0, "Hf": 0.04, "Ce": 0.0, "In": 0.0}, "lowest_empty_state_shares": {"O": 0.05, "Si": 0.0, "Hf": 0.0, "Ce": 0.95, "In": 0.0}, "threshold_shift_V": -1.256, "largest_force_left_eV_per_angstrom": 0.131, "dopants": {"Ce": {"effective_coordination_number": 4.97, "oxygen_bond_angstrom": 2.244, "share_of_its_oxygens_on_Si": 0.26, "share_of_its_oxygens_on_Hf": 0.74}, "In": {"effective_coordination_number": 4.73, "oxygen_bond_angstrom": 2.125, "share_of_its_oxygens_on_Si": 0.35, "share_of_its_oxygens_on_Hf": 0.59}}, "Si_O_Si_bridges": 42, "oxygens_on_one_Si": 12, "O_O_bonds": 0}, "structure_from_the_learned_potentials": {"cell_angstrom": [10.5, 10.5, 29.0], "elements": "O O O O O Si Si Si Si O Si Si O O O O O O O O Si Si O O Si Si O O O O Si O O Si Si O O Si O O Si Si Si Si O Si O O O O O O Si Si O O O Si O O O O O Si O O O O O Si O O Hf O Hf Hf Hf Hf O O O O O O O O O O O Hf O O O O O O O O O O O O O O Hf Hf Hf O O O O O Hf Hf Hf O O O O O Hf Hf Hf Hf Hf Hf O Hf O Hf Hf O O O O O Hf Hf O O Hf O O O O Ce O O O In In O O Ce Ce In In O O O O O O Ce O O", "tags": "0110100111100100111001010110001111000011111110111000011100000000001110012211112111212112212221211212122112122121212112121221222211221111212221121111111111111111111111", "positions_angstrom": [[1.5, 6.109, 8.51], [0.198, 2.501, 11.086], [5.669, 1.633, 16.095], [9.453, 1.032, 5.183], [0.906, 10.318, 16.51], [4.208, 8.184, 6.188], [9.647, 2.476, 5.978], [3.182, 8.748, 13.973], [0.681, 9.683, 15.095], [3.999, 9.473, 10.611], [7.368, 4.373, 9.471], [3.072, 6.487, 8.377], [7.533, 4.379, 7.879], [4.429, 8.22, 14.857], [8.498, 3.562, 5.565], [2.8, 2.696, 7.502], [2.199, 1.562, 9.737], [0.856, 0.378, 13.981], [5.519, 7.54, 11.758], [9.347, 2.106, 7.541], [7.524, 4.675, 6.293], [1.38, 1.42, 11.097], [7.769, 8.031, 7.622], [5.951, 2.94, 12.636], [6.704, 9.218, 7.652], [0.184, 7.071, 8.887], [8.564, 1.374, 14.399], [3.265, 4.152, 5.418], [8.193, 6.123, 5.908], [9.105, 8.671, 5.382], [2.324, 1.134, 13.822], [5.912, 0.786, 10.944], [9.697, 9.05, 14.946], [6.562, 2.239, 11.301], [9.963, 10.041, 5.694], [0.976, 9.902, 5.175], [5.645, 8.907, 6.467], [2.952, 1.328, 8.367], [9.33, 0.294, 9.63], [2.516, 2.332, 14.832], [9.332, 3.208, 11.527], [4.055, 7.91, 11.144], [10.188, 9.606, 10.395], [6.279, 4.201, 13.638], [9.594, 6.553, 9.954], [2.338, 2.895, 5.946], [9.605, 4.152, 12.792], [3.571, 6.897, 9.935], [6.799, 5.812, 9.907], [3.351, 7.867, 7.541], [0.69, 3.065, 5.813], [9.98, 10.101, 7.317], [4.397, 5.188, 6.056], [5.097, 10.364, 9.841], [6.045, 9.235, 9.143], [6.724, 8.399, 17.887], [5.934, 4.643, 5.853], [2.359, 10.478, 5.79], [3.961, 5.355, 7.624], [3.424, 9.337, 5.368], [2.252, 0.192, 7.422], [2.692, 1.472, 5.196], [4.458, 0.77, 8.63], [8.807, 7.499, 6.515], [10.143, 7.243, 7.378], [4.354, 6.725, 5.441], [0.536, 8.571, 9.476], [8.752, 4.094, 10.295], [6.392, 3.161, 9.98], [9.003, 0.622, 8.098], [7.481, 0.161, 7.668], [3.104, 8.011, 12.505], [3.945, 4.937, 23.396], [5.095, 3.186, 23.821], [7.913, 8.621, 19.612], [10.298, 3.175, 18.147], [7.803, 5.003, 16.563], [7.738, 1.688, 16.248], [10.345, 3.196, 23.825], [4.173, 8.864, 18.393], [9.248, 8.504, 17.874], [6.621, 3.078, 20.092], [2.653, 3.194, 23.772], [9.174, 3.096, 19.785], [5.415, 4.938, 22.007], [9.304, 10.196, 19.86], [9.139, 5.234, 18.252], [5.414, 8.439, 22.004], [10.341, 10.195, 23.82], [5.351, 2.863, 18.103], [7.9, 10.193, 23.77], [7.942, 8.443, 21.813], [5.416, 1.441, 22.002], [9.51, 3.472, 16.221], [2.65, 10.191, 23.767], [1.788, 10.205, 20.033], [6.4, 5.267, 18.188], [2.694, 1.446, 21.812], [4.066, 1.192, 18.286], [2.692, 8.445, 21.808], [1.147, 1.635, 18.384], [5.092, 10.19, 23.817], [5.09, 6.688, 23.82], [4.092, 6.6, 20.091], [8.148, 8.213, 16.208], [1.28, 10.196, 22.294], [2.669, 1.702, 19.689], [7.943, 4.942, 21.815], [10.341, 6.692, 23.821], [7.048, 5.453, 12.896], [7.898, 6.696, 23.77], [1.583, 5.313, 15.256], [6.534, 3.19, 22.295], [8.005, 1.338, 19.638], [1.284, 3.196, 22.296], [7.51, 8.249, 13.534], [7.205, 6.745, 20.155], [7.945, 1.445, 21.814], [6.77, 10.133, 20.234], [7.902, 3.193, 23.772], [2.716, 5.021, 19.633], [3.943, 8.439, 23.393], [9.193, 8.442, 23.398], [7.78, 4.77, 19.68], [6.53, 6.689, 22.296], [9.196, 4.942, 23.399], [2.649, 6.694, 23.763], [3.948, 1.439, 23.396], [8.156, 2.025, 11.691], [0.276, 10.222, 18.4], [6.531, 10.191, 22.295], [0.164, 8.445, 22.008], [1.508, 3.303, 20.249], [1.291, 4.557, 18.058], [1.427, 6.609, 20.18], [3.959, 3.386, 19.573], [9.197, 1.445, 23.399], [2.712, 8.177, 19.656], [0.166, 1.448, 22.009], [2.694, 4.94, 21.81], [1.278, 6.694, 22.292], [4.86, 4.94, 14.057], [4.371, 4.04, 16.943], [0.164, 4.944, 22.006], [0.778, 10.432, 11.256], [5.191, 10.222, 17.017], [2.402, 1.699, 12.302], [2.96, 6.444, 17.929], [6.798, 6.682, 15.854], [3.304, 4.152, 15.279], [5.188, 6.926, 18.329], [7.156, 3.806, 14.955], [6.71, 0.946, 18.137], [0.888, 6.522, 17.256], [7.873, 6.927, 11.293], [10.286, 4.579, 14.624], [5.8, 7.001, 13.923], [3.389, 10.388, 13.966], [1.762, 8.488, 14.757], [9.371, 6.26, 15.794], [7.392, 3.233, 17.572], [1.278, 8.424, 18.251], [7.315, 10.015, 15.78], [8.345, 10.168, 13.425], [9.102, 8.948, 11.416], [9.216, 1.253, 17.772]]}, "structure_after_r2SCAN": {"cell_angstrom": [10.5, 10.5, 29.0], "elements": "O O O O O Si Si Si Si O Si Si O O O O O O O O Si Si O O Si Si O O O O Si O O Si Si O O Si O O Si Si Si Si O Si O O O O O O Si Si O O O Si O O O O O Si O O O O O Si O O Hf O Hf Hf Hf Hf O O O O O O O O O O O Hf O O O O O O O O O O O O O O Hf Hf Hf O O O O O Hf Hf Hf O O O O O Hf Hf Hf Hf Hf Hf O Hf O Hf Hf O O O O O Hf Hf O O Hf O O O O Ce O O O In In O O Ce Ce In In O O O O O O Ce O O", "tags": "0110100111100100111001010110001111000011111110111000011100000000001110012211112111212112212221211212122112122121212112121221222211221111212221121111111111111111111111", "positions_angstrom": [[1.5, 6.109, 8.51], [0.183, 2.417, 11.187], [5.58, 1.372, 15.907], [9.453, 1.032, 5.183], [0.808, 9.768, 16.269], [4.208, 8.184, 6.188], [9.647, 2.476, 5.978], [3.079, 8.531, 13.83], [0.524, 9.389, 14.78], [3.971, 9.409, 10.564], [7.33, 4.296, 9.446], [3.072, 6.487, 8.377], [7.533, 4.379, 7.879], [4.299, 7.951, 14.733], [8.498, 3.562, 5.565], [2.8, 2.696, 7.502], [2.172, 1.533, 9.739], [0.794, 0.225, 13.881], [5.542, 7.506, 11.729], [9.347, 2.106, 7.541], [7.524, 4.675, 6.293], [1.376, 1.332, 11.116], [7.769, 8.031, 7.622], [5.706, 2.632, 12.552], [6.704, 9.218, 7.652], [0.182, 7.03, 8.881], [8.447, 1.017, 14.14], [3.265, 4.152, 5.418], [8.193, 6.123, 5.908], [9.105, 8.671, 5.382], [2.272, 0.942, 13.825], [5.964, 0.64, 10.869], [9.53, 8.815, 14.574], [6.487, 2.135, 11.23], [9.963, 10.041, 5.694], [0.976, 9.902, 5.175], [5.645, 8.907, 6.467], [2.952, 1.328, 8.367], [9.291, 0.266, 9.635], [2.436, 2.091, 14.897], [9.275, 3.132, 11.419], [4.098, 7.842, 11.072], [10.123, 9.553, 10.399], [6.034, 3.864, 13.575], [9.679, 6.411, 9.982], [2.338, 2.895, 5.946], [9.44, 4.268, 12.565], [3.622, 6.817, 9.895], [6.878, 5.74, 9.988], [3.351, 7.867, 7.541], [0.69, 3.065, 5.813], [9.98, 10.101, 7.317], [4.397, 5.188, 6.056], [5.067, 10.29, 9.791], [5.997, 9.169, 9.097], [6.64, 7.987, 17.515], [5.934, 4.643, 5.853], [2.359, 10.478, 5.79], [3.961, 5.355, 7.624], [3.424, 9.337, 5.368], [2.252, 0.192, 7.422], [2.692, 1.472, 5.196], [4.458, 0.77, 8.63], [8.807, 7.499, 6.515], [10.143, 7.243, 7.378], [4.354, 6.725, 5.441], [0.466, 8.53, 9.471], [8.771, 3.937, 10.112], [6.322, 3.107, 9.941], [9.003, 0.622, 8.098], [7.481, 0.161, 7.668], [3.08, 7.842, 12.354], [3.927, 4.393, 23.035], [5.077, 2.642, 23.46], [7.832, 8.098, 19.247], [10.343, 2.66, 17.892], [7.762, 4.597, 16.3], [7.664, 1.329, 16.022], [10.327, 2.652, 23.464], [4.08, 8.398, 17.998], [9.167, 8.027, 17.498], [6.598, 2.568, 19.752], [2.635, 2.65, 23.411], [9.157, 2.576, 19.482], [5.398, 4.393, 21.646], [9.24, 9.666, 19.547], [9.23, 4.77, 17.986], [5.396, 7.895, 21.644], [10.324, 9.651, 23.459], [5.33, 2.362, 17.978], [7.882, 9.649, 23.41], [7.924, 7.899, 21.452], [5.398, 0.896, 21.641], [9.476, 3.075, 15.932], [2.632, 9.647, 23.407], [1.762, 9.68, 19.717], [6.458, 4.886, 17.874], [2.676, 0.902, 21.452], [4.026, 0.722, 18.008], [2.674, 7.9, 21.447], [1.114, 1.081, 18.057], [5.074, 9.646, 23.456], [5.072, 6.144, 23.459], [4.125, 6.043, 19.564], [8.028, 7.79, 15.847], [1.262, 9.652, 21.934], [2.612, 1.158, 19.391], [7.925, 4.398, 21.454], [10.323, 6.148, 23.46], [6.758, 5.087, 12.756], [7.88, 6.152, 23.41], [1.468, 5.102, 15.022], [6.516, 2.646, 21.934], [7.995, 0.819, 19.331], [1.266, 2.652, 21.936], [7.522, 7.707, 13.506], [7.256, 6.225, 19.823], [7.927, 0.901, 21.453], [6.706, 9.608, 19.866], [7.884, 2.649, 23.411], [2.815, 4.44, 19.168], [3.925, 7.895, 23.032], [9.175, 7.898, 23.038], [7.799, 4.271, 19.344], [6.512, 6.145, 21.935], [9.178, 4.398, 23.038], [2.631, 6.15, 23.403], [3.93, 0.895, 23.035], [8.072, 2.022, 11.638], [0.217, 9.709, 18.136], [6.513, 9.647, 21.934], [0.146, 7.9, 21.648], [1.441, 2.798, 19.825], [1.366, 3.993, 17.59], [1.469, 5.999, 19.758], [3.968, 2.751, 19.501], [9.179, 0.901, 23.039], [2.712, 7.628, 19.31], [0.148, 0.904, 21.648], [2.676, 4.395, 21.45], [1.261, 6.149, 21.931], [4.662, 4.591, 14.11], [4.158, 3.788, 17.185], [0.146, 4.4, 21.646], [0.749, 10.352, 11.226], [5.087, 9.812, 16.709], [2.406, 1.565, 12.323], [2.855, 6.069, 17.441], [6.58, 6.251, 15.642], [3.109, 3.94, 15.468], [5.074, 6.42, 17.681], [7.031, 3.412, 14.776], [6.663, 0.517, 17.837], [0.693, 6.055, 17.108], [8.088, 6.545, 11.474], [10.249, 4.258, 14.413], [5.589, 6.655, 13.74], [3.321, 10.166, 13.945], [1.586, 8.214, 14.371], [9.207, 5.929, 15.51], [7.394, 2.841, 17.353], [1.158, 7.911, 18.058], [7.143, 9.649, 15.431], [7.963, 9.848, 13.236], [9.028, 8.828, 11.37], [9.165, 0.803, 17.463]]}, "run_times": ["melt and quench of 2 cells with the learned potential PET-MAD, 64 runs (166 atoms): 2,064 to 6,425 s each on 4 vCPUs (AMD EPYC, Intel Xeon).", "r²SCAN relaxation, 127 runs (166 atoms): 439 to 4,465 s each on 16 vCPUs (AMD EPYC, Intel Xeon).", "HSE06 single point, 4 runs (166 atoms): 802 to 1,595 s each on 16 vCPUs (AMD EPYC, Intel Xeon).", "r²SCAN relaxation, with no result as it passed its time limit: 21,604 s on 16 vCPUs (AMD EPYC)."]}